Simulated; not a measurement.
{"formula": "C6H13FO5", "space_group": "P2_1", "property": "spin–orbit splittings at the band edges", "method": {"name": "r²SCAN with spin–orbit coupling", "program": "dft", "known_error": "In our tests on 11 semiconductors with no atom heavier than tellurium, r²SCAN's split-off energies were typically 5% under the measured ones (in Carrier and Wei, arXiv:cond-mat/0403409), while its gaps are usually too narrow, and its spin splittings have had only one test against measurement (Sakano et al., arXiv:1205.3005)."}, "notes": ["The bands, and so the gap, were made self-consistent with spin–orbit coupling, with no atom moved.", "Coordinates of k are in the reciprocal axes of the conventional cell.", "The remaining notes are on the crystal's structure and ground state.", "In a crystal of molecules, the gap in r²SCAN+rVV10 was typically 35 to 45% narrower than by G₀W₀ in our tests."], "structure": {"cell": {"a": 4.695, "b": 8.439, "c": 9.722, "beta": 103.85}, "sites": [["C", "2a", 0.0328, 0, 0.4296], ["C", "2a", 0.1589, 0.0239, 0.3026], ["C", "2a", 0.1592, 0.9606, 0.6954], ["C", "2a", 0.2783, 0.9697, 0.5625], ["C", "2a", 0.2859, 0.9061, 0.9592], ["C", "2a", 0.4026, 0.9279, 0.8277], ["H", "2a", 0.0002, 0.863, 0.6824], ["H", "2a", 0.087, 0.6069, 0.5541], ["H", "2a", 0.1382, 0.5878, 0.2405], ["H", "2a", 0.0929, 0.2806, 0.6317], ["H", "2a", 0.1045, 0.8217, 0.9384], ["H", "2a", 0.2046, 0.0191, 0.9901], ["H", "2a", 0.2508, 0.9155, 0.2697], ["H", "2a", 0.3237, 0.1178, 0.3208], ["H", "2a", 0.3455, 0.4209, 0.8919], ["H", "2a", 0.4336, 0.0694, 0.575], ["H", "2a", 0.4283, 0.3434, 0.5028], ["H", "2a", 0.4698, 0.6515, 0.1284], ["H", "2a", 0.4844, 0.3192, 0.1897], ["O", "2a", 0.0176, 0.1069, 0.7085], ["O", "2a", 0.1771, 0.375, 0.5968], ["O", "2a", 0.3815, 0.5505, 0.1479], ["O", "2a", 0.4228, 0.8247, 0.5515], ["O", "2a", 0.495, 0.3419, 0.9268], ["F", "2a", 0.0704, 0.5725, 0.8137]], "relaxed_in": "r²SCAN+rVV10", "starting_structure": "a measured one from the Crystallography Open Database"}, "values": {"r²SCAN_gap_without_the_coupling_eV": 6.01, "r²SCAN_gap_with_the_coupling_eV": 6.01, "valence_top_at": "Γ", "conduction_bottom_at": "zone-boundary point k = (0, 0, 0.5)", "valence_spin_splitting_meV": 0, "valence_spin_splitting_coefficient_α_eV_Å": "under 0.05", "conduction_spin_splitting_meV": 0, "conduction_spin_splitting_coefficient_α_eV_Å": "under 0.05"}, "ground_state": {"method": "r²SCAN+rVV10", "program": "dft", "energy_above_hull_meV_per_atom": 197, "magnetic_order": "none"}, "notes_on_the_results": {"notes": ["Without the coupling, the valence edge at Γ has three levels within 295 meV. With it, the second pair of levels there lies 60 meV lower than the first, and the third 295 meV lower. The closest fit to one threefold level has a split-off energy of 2.0 meV. That doesn't count as a value, since unrelated levels can fit so small an energy by chance.", "Without the coupling, the conduction edge isn't a threefold level that lies clear of the other bands, so it gets no split-off energy.", "Spins at the valence edge: the band's two branches lie within 1 meV of each other. Near Γ they have no splitting that is linear in k, or one with a coefficient under 0.05 eV Å.", "Spins at the conduction edge: the band's two branches lie within 1 meV of each other. Near the zone-boundary point k = (0, 0, 0.5) they have no splitting that is linear in k, or one with a coefficient under 0.05 eV Å.", "The remaining notes are on the crystal's structure and ground state.", "Its volume ends 5% smaller than in the measured structure from which it began. The calculation leaves out thermal and zero-point expansion."]}, "run_times": {"this_property": ["r²SCAN single point, 2 runs (50 atoms): 9 s (36 k-points) and 23 s (112 k-points) on 16 vCPUs.", "r²SCAN single point with band energies, 3 runs (50 atoms, 36 k-points): from 9 s (bands at 10 k-points) to 30 s (bands at 67 k-points) on 16 vCPUs (Intel Xeon), summing to 52 s.", "r²SCAN+SOC single point with band energies (50 atoms, 36 k-points, with a search for the band edges over many further k-points): 1.7 min on 16 vCPUs (AMD EPYC).", "Together these used 50 vCPU-minutes."]}}